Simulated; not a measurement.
{"formula": "Mo2S3", "space_group": "P2_1/m", "property": "relaxed structure and ground state", "method": {"name": "PBEsol", "program": "VASP 6.6.1", "in_general": "The crystal is relaxed with density functional theory in VASP, a plane-wave PAW code, using PBEsol, a GGA functional, with spin. DFT starts from a learned potential's guess (PET-MAD or PET-OMat) where that lies near the starting structure, and from the starting structure too where the guess goes far. A few collinear magnetic orders are tried wherever a moment survives, and the relaxation keeps the starting symmetry unless such an order lowers it. All this is at 0 K, for perfectly ordered crystals, without zero-point energy, spin–orbit coupling, a Hubbard U or long-range dispersion forces. VASP gives the energies, forces and stresses, and our own optimiser moves the atoms and the cell, with the stress corrected for the finite cutoff."}, "values": {"volume_Å3_per_atom": 15.93, "density_g_per_cm3": 6.0, "formation_energy_eV_per_atom": -0.813, "band_gap_eV": 0.0, "magnetic_order": "none"}, "structure": {"cell": {"a": 6.057, "b": 3.158, "c": 8.534, "beta": 102.62}, "sites": [["Mo", "2e", 0.1098, 0.25, 0.1291], ["Mo", "2e", 0.3109, 0.25, 0.5097], ["S", "2e", 0.5076, 0.25, 0.3005], ["S", "2e", 0.7242, 0.25, 0.0157], ["S", "2e", 0.9751, 0.25, 0.6572]], "relaxed_in": "PBEsol", "starting_structure": "a measured one from the Crystallography Open Database", "before_relaxation": {"space_group": "P2_1/m", "cell": {"a": 6.092, "b": 3.208, "c": 8.634, "beta": 102.43}, "sites": [["Mo", "2e", 0.108, 0.25, 0.132], ["Mo", "2e", 0.31, 0.25, 0.509], ["S", "2e", 0.505, 0.25, 0.303], ["S", "2e", 0.729, 0.25, 0.016], ["S", "2e", 0.963, 0.25, 0.661]]}}, "measured": ["Measured at an unlisted temperature: a = 6.092 Å, b = 3.208 Å, c = 8.634 Å and β = 102.43° (Journal of Solid State Chemistry 2, 188, 1970; COD 1527605). The relaxed volume is 3.3% smaller. In the measured cell, the relaxed fractional coordinates put every atom within 0.09 Å of its measured place."], "notes_on_the_results": {"notes": ["Relaxed Mo₂S₃: space group P2_1/m, 10 atoms in the primitive cell, 15.93 Å³ per atom, 6.00 g/cm³", "Neighbours: Mo1 has 6 S at 2.32 to 2.55 Å and 5 Mo (2 at 2.80, 2 at 3.16 and 1 at 3.21 Å) [MoS₆ octahedron, angles 77 to 107°]. Mo2 has 6 S at 2.35 to 2.61 Å and 5 Mo (2 at 2.82, 2 at 3.16 and 1 at 3.21 Å) [MoS₆ octahedron, uneven bonds, angles 76 to 107°]. S1 has 4 Mo (1 at 2.35, 2 at 2.36 and 1 at 2.53 Å). S2 has 3 Mo (1 at 2.32 and 2 at 2.36 Å). S3 has 5 Mo (2 at 2.54, 2 at 2.55 and 1 at 2.61 Å).", "Formation energy: −0.813 eV per atom, from bcc Mo (space group Im-3m) and orthorhombic S₈ (space group Fddd).", "Magnetism: no moments. No lower state came from starting with parallel spins.", "Band gap (PBEsol): none, so it is a metal. The density of states at the Fermi level, averaged over about 0.1 eV, is 0.45 per eV per atom."]}, "run_times": {"this_calculation": ["VASP, PBEsol single point, 4 runs (10 atoms): from 32 s (30 k-points, spin-polarised, light settings) to 79 s (300 k-points) on 16 vCPUs, summing to 3.5 min.", "The learned potential PET-OMat, finite-difference Hessian to precondition DFT's relaxation, 2 runs (10 atoms): 12 to 13 s each on 4 vCPUs (AMD EPYC).", "VASP, PBEsol relaxation, 2 runs (10 atoms): 2.7 min (120 k-points, 5 steps) and 3.8 min (300 k-points, 3 steps) on 16 vCPUs (AMD EPYC).", "VASP, PBEsol single point with band energies (10 atoms, 294 k-points, bands at 216 k-points): 3.5 min on 16 vCPUs (AMD EPYC).", "Together these used 3.6 vCPU-hours."]}}